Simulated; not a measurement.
{"material": "amorphous SiO₂/largely crystalline HfO₂ with an oxide layer of 75% Ba and 25% Cs", "family": "dipole layers between amorphous silica and largely crystalline hafnia", "design": {"dopant": "Ba", "codopant": "Cs", "share": 25}, "added_cations_1e14_per_cm2": {"Ba": 5.44, "Cs": 1.81}, "method": "Learned potentials made this structure. NEP89 quenched the two films, and PET-MAD relaxed them, and then, with every mass set to 25 u, melted the middle of the stack at 5000 K, held it at 3200 K for 4.5 ps, cooled it to 1400 K in 9 ps and then to 100 K, and relaxed it. r²SCAN at 500 eV (PAW, Γ point, dipole correction) then relaxed it for up to 12 steps, towards 0.12 eV/Å. Atoms tagged 0 stayed where the potentials put them, and those tagged 2 moved as one body. The undoped stacks' and crystalline oxides' values were calculated beforehand in the DFT code, with the same PAW files. A threshold shift is the vacuum step of a blank, which is the same stack with a layer of HfO₂, less this stack's.", "check_against_measurements": "This method missed its check: for six elements, differences between mean shifts were 0.32 V off, where 0.25 was allowed and predicting no change gives 0.44. That supports a large change's direction, and not its size. The other quantities are unchecked. No measured shift was compared for Ba. No measured shift was compared for Cs.", "limits": "There is no silicon channel, gate metal or fixed charge, and the layer was put at the interface by hand. The potentials have no explicit long-range electrostatics. PET-MAD's energies favour large dipoles more than r²SCAN's do, so it probably exaggerates differences between layers. The slab's free faces can set its gap. The melt's height is fixed by an assumed volume for each oxide, which the added thickness mostly repeats.", "note": "This is one small glass. Its step scatters from glass to glass by 0.6 to 1.2 V, depending on the layer, so only the mean of many is a prediction. A state's shares are as the DFT code divides it among the atoms, and another division would give other shares.", "zero_of_the_shifts": "The blank only adds HfO₂ to HfO₂, which should shift nothing, yet its vacuum step lies 0.26 ± 0.05 V from that of the stack with no layer, for an unknown cause. So the zero of these shifts is unsure by about that much, and those from the blank were mostly more negative than the measured ones.", "threshold_shift_of_all_cells_V": {"mean": -1.542, "standard_error": 0.089, "cells": 127, "mean_from_the_stack_with_no_layer": -1.273}, "r2SCAN": {"vacuum_step_hafnia_less_silica_eV": 0.653, "slab_gap_eV": 3.41, "highest_filled_state_shares": {"Si": 0.0, "O": 0.91, "Hf": 0.01, "Cs": 0.0, "Ba": 0.08}, "lowest_empty_state_shares": {"Si": 0.14, "O": 0.58, "Hf": 0.02, "Cs": 0.07, "Ba": 0.18}, "threshold_shift_V": -2.193, "largest_force_left_eV_per_angstrom": 0.102, "dopants": {"Ba": {"effective_coordination_number": 4.59, "oxygen_bond_angstrom": 2.633, "share_of_its_oxygens_on_Si": 0.33, "share_of_its_oxygens_on_Hf": 0.67}, "Cs": {"effective_coordination_number": 6.28, "oxygen_bond_angstrom": 3.074, "share_of_its_oxygens_on_Si": 0.73, "share_of_its_oxygens_on_Hf": 0.27}}, "Si_O_Si_bridges": 45, "oxygens_on_one_Si": 6, "O_O_bonds": 0}, "structure_from_the_learned_potentials": {"cell_angstrom": [10.5, 10.5, 31.0], "elements": "Si O Si O O O O Si Si Si O Si Si O O O O O Si O O O Si Si O O Si O O Si Si O Si O O O O O Si O O Si O O O O O Si Si O O O O Si Si O O O O O O Si Si O O O O Si O Si O O O Hf Hf O Hf Hf O Hf Hf O O O O O O O O O Hf Hf Hf O O O O O O O Hf Hf Hf Hf O O O O Hf O O O Hf O O Hf O O O O O Hf O O O O O Hf O O O O Hf O Hf Hf Hf Hf O O O O O Hf Cs Cs O O O Ba Ba O Ba Ba O O Ba O Ba", "tags": "111110010000110110011101010101100001001110000101001011000001110010111011222111211211211111222111121211121212111112122212112122121112111112111221111111111111111", "positions_angstrom": [[6.282, 7.004, 9.924], [9.89, 9.149, 13.318], [1.744, 4.447, 10.966], [3.176, 1.255, 12.464], [7.154, 0.54, 10.102], [4.228, 0.771, 6.43], [3.615, 0.023, 8.785], [10.049, 6.328, 10.491], [8.544, 1.323, 6.546], [1.654, 8.799, 7.05], [7.317, 7.693, 6.527], [6.32, 3.353, 6.582], [7.822, 5.64, 14.324], [7.108, 3.446, 10.659], [10.498, 6.438, 8.971], [4.437, 8.403, 15.591], [6.593, 6.101, 11.246], [3.289, 8.769, 6.881], [4.272, 9.977, 7.4], [6.458, 8.558, 10.216], [0.556, 1.057, 12.898], [8.968, 9.368, 15.928], [1.027, 1.058, 6.262], [5.862, 3.054, 9.646], [3.034, 5.487, 8.447], [4.863, 2.111, 10.5], [7.544, 6.204, 7.17], [9.554, 7.703, 11.166], [8.376, 9.32, 8.41], [4.736, 1.5, 12.045], [7.629, 4.829, 11.332], [3.107, 3.1, 7.556], [0.102, 6.146, 7.392], [7.594, 2.522, 5.998], [7.888, 10.376, 6.13], [8.942, 5.177, 10.484], [9.104, 5.886, 6.863], [1.35, 9.315, 8.592], [1.658, 1.554, 11.923], [9.547, 10.251, 10.568], [0.766, 5.695, 11.4], [2.081, 4.222, 8.092], [1.308, 1.248, 7.867], [0.946, 4.78, 7.084], [2.177, 1.953, 5.483], [1.576, 3.244, 11.994], [8.712, 1.345, 8.19], [6.573, 9.894, 11.1], [7.343, 9.203, 7.13], [6.665, 4.953, 6.59], [10.35, 4.469, 17.78], [1.139, 9.95, 6.003], [5.27, 10.407, 11.864], [4.014, 5.522, 9.685], [8.544, 0.18, 9.314], [5.803, 9.532, 7.522], [6.145, 2.661, 8.061], [0.892, 7.412, 6.742], [7.179, 6.339, 8.749], [8.083, 4.822, 12.876], [1.4, 3.835, 9.513], [9.267, 9.176, 11.818], [2.012, 0.276, 8.978], [4.918, 3.121, 5.745], [3.22, 5.131, 11.045], [10.025, 1.533, 5.901], [1.678, 0.931, 10.401], [9.582, 8.343, 14.762], [5.184, 4.494, 9.431], [3.613, 2.255, 6.256], [4.667, 6.982, 9.754], [7.698, 9.475, 12.197], [2.053, 9.566, 23.668], [9.059, 7.894, 24.798], [0.32, 5.458, 23.19], [9.123, 1.364, 20.663], [9.064, 2.478, 22.521], [8.436, 3.81, 17.108], [9.069, 4.468, 23.695], [5.518, 7.843, 21.054], [3.843, 0.267, 20.349], [7.31, 6.65, 24.926], [5.554, 9.597, 19.868], [7.331, 0.967, 22.409], [5.557, 1.502, 24.372], [9.221, 1.934, 16.673], [7.363, 8.79, 21.435], [8.518, 7.145, 14.338], [7.284, 0.705, 18.418], [5.782, 1.614, 20.606], [3.8, 0.167, 24.205], [7.301, 0.166, 24.217], [5.557, 7.903, 24.792], [3.833, 8.852, 21.529], [3.832, 3.54, 22.108], [0.284, 3.524, 22.102], [3.739, 6.281, 21.242], [3.812, 9.089, 25.508], [7.385, 5.648, 17.465], [9.06, 1.498, 24.388], [0.388, 0.193, 20.396], [0.454, 5.509, 19.386], [3.718, 5.248, 19.386], [3.82, 5.461, 23.188], [7.233, 6.224, 21.258], [2.059, 1.502, 24.37], [0.315, 6.227, 21.289], [2.048, 6.996, 22.991], [9.058, 7.728, 21.015], [3.854, 0.996, 22.325], [0.352, 0.469, 18.339], [7.851, 3.533, 19.065], [2.047, 2.533, 22.486], [5.57, 4.475, 23.685], [5.36, 4.116, 19.493], [0.299, 0.164, 24.215], [5.55, 6.995, 22.986], [3.809, 6.648, 24.929], [3.431, 4.917, 17.486], [0.305, 9.084, 25.517], [1.987, 4.284, 19.829], [7.094, 5.36, 19.38], [7.299, 9.087, 25.517], [9.053, 6.463, 19.447], [2.069, 4.472, 23.687], [0.31, 6.644, 24.935], [7.338, 3.532, 22.122], [7.325, 5.459, 23.188], [1.944, 6.863, 19.213], [4.154, 1.368, 18.532], [2.206, 9.611, 19.856], [5.558, 9.567, 23.656], [5.936, 2.315, 18.609], [0.273, 8.828, 21.321], [9.077, 0.197, 17.577], [7.389, 0.126, 20.475], [5.58, 2.549, 22.553], [2.056, 7.898, 24.797], [5.421, 6.781, 19.273], [8.966, 9.484, 19.504], [0.379, 0.971, 22.398], [9.062, 6.991, 22.99], [9.053, 9.562, 23.671], [2.119, 7.876, 21.061], [8.3, 1.706, 13.793], [2.006, 10.457, 15.03], [2.013, 1.565, 20.55], [8.698, 4.648, 15.248], [6.512, 2.961, 16.805], [4.52, 7.338, 13.393], [1.812, 2.538, 18.015], [0.455, 7.679, 15.212], [6.352, 8.087, 17.029], [2.567, 7.212, 16.613], [6.269, 5.845, 14.548], [5.462, 2.32, 13.165], [0.68, 5.184, 14.183], [2.963, 5.724, 14.458], [4.72, 3.942, 15.184]]}, "structure_after_r2SCAN": {"cell_angstrom": [10.5, 10.5, 31.0], "elements": "Si O Si O O O O Si Si Si O Si Si O O O O O Si O O O Si Si O O Si O O Si Si O Si O O O O O Si O O Si O O O O O Si Si O O O O Si Si O O O O O O Si Si O O O O Si O Si O O O Hf Hf O Hf Hf O Hf Hf O O O O O O O O O Hf Hf Hf O O O O O O O Hf Hf Hf Hf O O O O Hf O O O Hf O O Hf O O O O O Hf O O O O O Hf O O O O Hf O Hf Hf Hf Hf O O O O O Hf Cs Cs O O O Ba Ba O Ba Ba O O Ba O Ba", "tags": "111110010000110110011101010101100001001110000101001011000001110010111011222111211211211111222111121211121212111112122212112122121112111112111221111111111111111", "positions_angstrom": [[6.306, 6.933, 9.976], [10.066, 8.893, 13.173], [1.702, 4.392, 10.98], [3.246, 1.272, 12.415], [7.163, 0.484, 10.119], [4.228, 0.771, 6.43], [3.615, 0.023, 8.785], [10.037, 6.241, 10.48], [8.544, 1.323, 6.546], [1.654, 8.799, 7.05], [7.317, 7.693, 6.527], [6.32, 3.353, 6.582], [8.213, 5.267, 14.244], [7.137, 3.339, 10.554], [10.498, 6.438, 8.971], [4.812, 8.053, 15.629], [6.674, 5.982, 11.248], [3.289, 8.769, 6.881], [4.272, 9.977, 7.4], [6.474, 8.489, 10.266], [0.69, 0.908, 12.962], [9.239, 8.713, 15.762], [1.027, 1.058, 6.262], [5.842, 3.017, 9.628], [3.034, 5.487, 8.447], [4.856, 2.049, 10.448], [7.544, 6.204, 7.17], [9.434, 7.615, 11.032], [8.376, 9.32, 8.41], [4.803, 1.481, 12.009], [7.683, 4.675, 11.274], [3.107, 3.1, 7.556], [0.102, 6.146, 7.392], [7.594, 2.522, 5.998], [7.888, 10.376, 6.13], [8.974, 5.052, 10.405], [9.104, 5.886, 6.863], [1.35, 9.315, 8.592], [1.699, 1.496, 11.944], [9.568, 10.206, 10.542], [0.748, 5.65, 11.408], [2.081, 4.222, 8.092], [1.308, 1.248, 7.867], [0.946, 4.78, 7.084], [2.177, 1.953, 5.483], [1.519, 3.173, 11.988], [8.712, 1.345, 8.19], [6.617, 9.83, 11.135], [7.343, 9.203, 7.13], [6.665, 4.953, 6.59], [10.704, 3.744, 17.431], [1.139, 9.95, 6.003], [5.322, 10.378, 11.886], [3.994, 5.481, 9.714], [8.544, 0.18, 9.314], [5.803, 9.532, 7.522], [6.145, 2.661, 8.061], [0.892, 7.412, 6.742], [7.179, 6.339, 8.749], [8.122, 4.477, 12.785], [1.394, 3.81, 9.499], [9.314, 9.068, 11.752], [2.012, 0.276, 8.978], [4.918, 3.121, 5.745], [3.193, 5.043, 11.048], [10.025, 1.533, 5.901], [1.683, 0.91, 10.403], [10.024, 7.931, 14.547], [5.166, 4.46, 9.438], [3.613, 2.255, 6.256], [4.685, 6.918, 9.84], [7.768, 9.4, 12.202], [2.377, 8.597, 23.449], [9.383, 6.926, 24.579], [0.644, 4.489, 22.971], [9.456, 0.488, 20.431], [9.395, 1.537, 22.319], [8.761, 3.067, 16.897], [9.393, 3.5, 23.476], [5.836, 6.954, 20.878], [4.168, -0.61, 20.126], [7.634, 5.681, 24.707], [5.883, 8.708, 19.654], [7.646, 0.025, 22.189], [5.881, 0.533, 24.153], [9.617, 1.209, 16.516], [7.692, 7.878, 21.211], [9.247, 6.544, 14.097], [7.597, -0.171, 18.198], [6.11, 0.745, 20.362], [4.124, -0.802, 23.986], [7.625, -0.803, 23.998], [5.881, 6.934, 24.572], [4.158, 7.968, 21.337], [4.16, 2.606, 21.875], [0.62, 2.565, 21.9], [4.053, 5.377, 21.032], [4.136, 8.12, 25.289], [7.599, 4.813, 17.261], [9.384, 0.53, 24.169], [0.708, -0.74, 20.185], [0.765, 4.67, 19.131], [4.001, 4.438, 19.151], [4.144, 4.492, 22.969], [7.561, 5.299, 21.047], [2.383, 0.534, 24.151], [0.586, 5.258, 21.064], [2.372, 6.027, 22.772], [9.376, 6.796, 20.82], [4.194, 0.068, 22.112], [0.723, -0.392, 18.132], [8.196, 2.713, 18.826], [2.381, 1.582, 22.288], [5.894, 3.506, 23.466], [5.618, 3.25, 19.121], [0.623, -0.804, 23.996], [5.874, 6.026, 22.767], [4.133, 5.679, 24.71], [3.633, 4.385, 17.248], [0.629, 8.116, 25.298], [2.281, 3.427, 19.557], [7.356, 4.493, 19.168], [7.623, 8.118, 25.298], [9.346, 5.611, 19.196], [2.393, 3.504, 23.468], [0.634, 5.675, 24.716], [7.662, 2.588, 21.905], [7.649, 4.49, 22.969], [2.238, 6.026, 19.06], [4.473, 0.488, 18.293], [2.545, 8.703, 19.628], [5.883, 8.598, 23.437], [6.252, 1.426, 18.353], [0.596, 7.895, 21.112], [9.426, -0.526, 17.39], [7.72, -0.772, 20.26], [5.906, 1.6, 22.347], [2.38, 6.929, 24.578], [5.715, 5.934, 19.09], [9.317, 8.642, 19.303], [0.705, 0.011, 22.176], [9.386, 6.022, 22.771], [9.377, 8.593, 23.452], [2.452, 6.983, 20.902], [8.386, 1.393, 13.743], [2.535, 10.075, 14.758], [2.351, 0.659, 20.332], [8.953, 4.092, 15.078], [6.873, 2.109, 16.562], [4.83, 7.068, 13.422], [2.116, 1.67, 17.821], [0.998, 7.504, 14.964], [6.75, 7.47, 16.992], [2.924, 6.994, 16.7], [6.775, 5.811, 14.635], [5.578, 2.316, 13.076], [1.118, 4.777, 14.492], [3.38, 5.469, 14.45], [5.246, 3.78, 15.311]]}, "run_times": ["melt and quench of 2 cells with the learned potential PET-MAD, 64 runs (159 atoms): 1,975 to 6,452 s each on 4 vCPUs (AMD EPYC, Intel Xeon).", "r²SCAN relaxation, 127 runs (159 atoms): 155 to 1,009 s each on 16 vCPUs (AMD EPYC, Intel Xeon).", "HSE06 single point, 4 runs (159 atoms): 439 to 896 s each on 16 vCPUs (AMD EPYC, Intel Xeon).", "r²SCAN relaxation (159 atoms): 468 s on 16 vCPUs (AMD EPYC)."]}